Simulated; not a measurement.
{"formula": "Cs4Cd3F10", "space_group": "I4/mmm", "property": "spin–orbit splittings at the band edges", "method": {"name": "r²SCAN with spin–orbit coupling", "program": "dft", "known_error": "In our tests on 11 semiconductors with no atom heavier than tellurium, r²SCAN's split-off energies were typically 5% under the measured ones (in Carrier and Wei, arXiv:cond-mat/0403409), while its gaps are usually too narrow, and its spin splittings have had only one test against measurement (Sakano et al., arXiv:1205.3005)."}, "notes": ["The bands, and so the gap, were made self-consistent with spin–orbit coupling, with no atom moved.", "The crystal has an inversion, which with time reversal keeps every level twofold, so no band's spins are split.", "Coordinates of k are in the reciprocal axes of the conventional cell.", "The remaining notes are on the crystal's structure and ground state.", "The gap of a halide in r²SCAN is typically 25 to 35% too narrow, by our tests."], "structure": {"cell": {"a": 4.48, "c": 32.597}, "sites": [["Cs", "4e", 0, 0, 0.2967], ["Cs", "4e", 0, 0, 0.4317], ["Cd", "2a", 0, 0, 0], ["Cd", "4e", 0, 0, 0.1375], ["F", "4c", 0, 0.5, 0], ["F", "4e", 0, 0, 0.0686], ["F", "4e", 0, 0, 0.2052], ["F", "8g", 0, 0.5, 0.137]], "relaxed_in": "r²SCAN", "starting_structure": "a calculated one from the Alexandria database"}, "values": {"r²SCAN_gap_without_the_coupling_eV": 4.37, "r²SCAN_gap_with_the_coupling_eV": 4.37, "valence_top_at": "zone-boundary point k = (0.5, 0.5, 0)", "conduction_bottom_at": "Γ", "valence_spin_splitting_meV": 0, "valence_spin_splitting_coefficient_α_eV_Å": 0, "conduction_spin_splitting_meV": 0, "conduction_spin_splitting_coefficient_α_eV_Å": 0}, "ground_state": {"method": "r²SCAN", "program": "dft", "energy_above_hull_meV_per_atom": 0, "magnetic_order": "none"}, "notes_on_the_results": {"notes": ["Without the coupling, neither edge is a threefold level that lies clear of the other bands, so no split-off energy is given."]}, "run_times": {"this_property": ["r²SCAN+SOC single point with band energies (17 atoms, 25 k-points, with a search for the band edges over many further k-points): 19 s on 16 vCPUs (AMD EPYC)."]}}